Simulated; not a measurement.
{"formula": "MgO", "space_group": "P6_3/mmc", "property": "phonon spectrum", "method": {"name": "harmonic phonons by finite displacements in r²SCAN", "program": "The DFT code for the forces and phonopy 4.13 for the interpolation, with our own scripts for the force constants and sums", "known_error": "In our tests of r²SCAN on insulators without moments, the highest optical frequency at Γ, without any longitudinal shift, was typically 1.3% from the measured one (91 crystals) and the entropy at 298 K 1.2% (62), with nine in ten within about 6 and 4%, but one soft polar mode was 30% too low."}, "notes": ["The force constants are from frozen waves at 8 distinct wavevectors, on a superlattice that is at least 11 Å across.", "The LO–TO splitting is from Born charges and ε∞ found by perturbation theory with r²SCAN.", "The sums over the modes are given whether or not the crystal survives to each temperature, and leave out anharmonicity and thermal expansion.", "An instability between the calculated wavevectors could be missed, as could a weak one to a uniform strain.", "The Debye temperature is that of a Debye spectrum with the same mean frequency, and can lie far from the usual one, which rests on the sound waves.", "The dispersion's lines are in the reciprocal axes of the conventional cell, and run from Γ up to the wave that doubles the primitive cell. A point with * is interpolated, which is least sure for the lowest branches, and can make a real mode imaginary. At ζ = 0 the longitudinal modes have their shift for that direction.", "The remaining notes are on the crystal's structure and ground state.", "The gap in r²SCAN is typically 20 to 30% too narrow, by our tests."], "values": {"has_imaginary_modes": false, "highest_frequency_cm-1": 719, "optical_frequencies_at_gamma_cm-1": [38, 38, 67, 67, 92, 92, 117, 120, 129, 129, 153, 153, 182, 182, 210, 210, 222, 222, 228, 236, 251, 251, 257, 257, 272, 272, 323, 323, 325, 325, 331, 342, 360, 360, 362, 362, 378, 378, 380, 380, 390, 390, 390, 391, 391, 398, 398, 398, 398, 402, 402, 402, 402, 422, 435, 497, 511, 549, 593, 616, 632, 653, 666, 677, 692, 698, 709, 709, 719], "frequencies_at_zone_boundary_cm-1": {"A": [23, 23, 23, 23, 60, 60, 80, 80, 80, 80, 141, 141, 141, 141, 176, 176, 195, 195, 195, 195, 237, 237, 237, 237, 267, 267, 267, 267, 285, 285, 324, 324, 324, 324, 361, 361, 361, 361, 379, 379, 379, 379, 384, 384, 390, 390, 390, 390, 398, 398, 398, 398, 402, 402, 402, 402, 468, 468, 534, 534, 604, 604, 642, 642, 672, 672, 694, 694, 709, 709, 719, 719], "M": [257, 258, 263, 263, 277, 277, 281, 282, 284, 286, 288, 289, 291, 292, 294, 295, 302, 302, 309, 311, 322, 324, 328, 329, 344, 345, 348, 353, 368, 374, 386, 387, 394, 400, 408, 411, 412, 418, 422, 428, 428, 430, 433, 435, 437, 437, 449, 449, 450, 451, 458, 459, 460, 477, 489, 510, 519, 533, 535, 540, 545, 548, 557, 557, 560, 564, 564, 573, 577, 582, 583, 585], "L": [258, 258, 263, 263, 277, 277, 282, 282, 285, 285, 290, 290, 290, 290, 294, 294, 304, 304, 308, 308, 325, 325, 328, 328, 344, 344, 350, 350, 371, 371, 391, 391, 392, 392, 411, 411, 415, 415, 426, 426, 430, 430, 434, 434, 436, 436, 450, 450, 450, 450, 459, 459, 467, 467, 500, 500, 527, 527, 538, 538, 547, 547, 556, 556, 561, 561, 569, 569, 580, 580, 584, 584]}, "dispersion_cm-1": {"(ζ, 0, 0)": {"ζ = 0": [0, 0, 0, 38, 38, 67, 67, 92, 92, 117, 120, 129, 129, 153, 153, 182, 182, 210, 210, 222, 223, 228, 236, 251, 251, 257, 257, 272, 272, 323, 323, 325, 325, 331, 342, 360, 360, 362, 369, 378, 378, 380, 380, 390, 390, 390, 391, 392, 398, 398, 398, 398, 402, 402, 402, 422, 435, 497, 511, 549, 593, 616, 632, 653, 666, 677, 692, 698, 709, 709, 712, 719], "ζ = 1/4": [165, 174, 182, 186, 189, 196, 200, 212, 220, 227, 229, 237, 258, 258, 264, 270, 275, 284, 289, 296, 302, 303, 310, 317, 326, 336, 340, 340, 343, 347, 353, 363, 371, 372, 374, 378, 383, 385, 388, 396, 400, 403, 405, 415, 416, 416, 418, 418, 427, 427, 428, 433, 439, 442, 445, 449, 461, 465, 481, 482, 560, 561, 584, 588, 604, 616, 619, 638, 648, 663, 677, 682], "ζ = 1/2": [257, 258, 263, 263, 277, 277, 281, 282, 284, 286, 288, 289, 291, 292, 294, 295, 302, 302, 309, 311, 322, 324, 328, 329, 344, 345, 348, 353, 368, 374, 386, 387, 394, 400, 408, 411, 412, 418, 422, 428, 428, 430, 433, 435, 437, 437, 449, 449, 450, 451, 458, 459, 460, 477, 489, 510, 519, 533, 535, 540, 545, 548, 557, 557, 560, 564, 564, 573, 577, 582, 583, 585]}, "(ζ, ζ, 0)": {"ζ = 0": [0, 0, 0, 38, 38, 67, 67, 92, 92, 117, 120, 129, 129, 153, 153, 182, 182, 210, 210, 222, 223, 228, 236, 251, 251, 257, 257, 272, 272, 323, 323, 325, 325, 331, 342, 360, 360, 362, 369, 378, 378, 380, 380, 390, 390, 390, 391, 392, 398, 398, 398, 398, 402, 402, 402, 422, 435, 497, 511, 549, 593, 616, 632, 653, 666, 677, 692, 698, 709, 709, 712, 719], "ζ = 1/3*": [266, 266, 296, 296, 306, 306, 306, 306, 306, 308, 317, 317, 337, 337, 348, 348, 359, 366, 366, 366, 372, 373, 373, 379, 386, 386, 395, 399, 403, 403, 406, 411, 411, 411, 411, 413, 426, 427, 427, 430, 433, 434, 434, 435, 435, 435, 455, 455, 475, 481, 481, 482, 489, 489, 494, 497, 497, 508, 508, 517, 519, 519, 522, 522, 531, 531, 534, 534, 534, 535, 549, 549], "ζ = 1/2": [257, 258, 263, 263, 277, 277, 281, 282, 284, 286, 288, 289, 291, 292, 294, 295, 302, 302, 309, 311, 322, 324, 328, 329, 344, 345, 348, 353, 368, 374, 386, 387, 394, 400, 408, 411, 412, 418, 422, 428, 428, 430, 433, 435, 437, 437, 449, 449, 450, 451, 458, 459, 460, 477, 489, 510, 519, 533, 535, 540, 545, 548, 557, 557, 560, 564, 564, 573, 577, 582, 583, 585]}, "(0, 0, ζ)": {"ζ = 0": [0, 0, 0, 38, 38, 67, 67, 92, 92, 117, 120, 129, 129, 153, 153, 182, 182, 210, 210, 222, 222, 228, 236, 251, 251, 257, 257, 272, 272, 323, 323, 325, 325, 331, 342, 360, 360, 362, 362, 378, 378, 380, 380, 390, 390, 391, 391, 398, 398, 398, 398, 402, 402, 402, 402, 421, 435, 497, 511, 549, 593, 616, 632, 651, 666, 677, 692, 695, 709, 709, 719, 719], "ζ = 1/4*": [12, 12, 30, 33, 33, 71, 71, 88, 88, 89, 132, 132, 147, 149, 149, 186, 186, 204, 204, 204, 228, 228, 245, 245, 259, 262, 262, 270, 270, 311, 323, 323, 325, 325, 360, 360, 361, 362, 362, 378, 378, 379, 379, 390, 390, 391, 391, 398, 398, 398, 398, 402, 402, 402, 402, 405, 449, 485, 521, 544, 596, 612, 636, 648, 668, 675, 692, 695, 709, 709, 719, 719], "ζ = 1/2": [23, 23, 23, 23, 60, 60, 80, 80, 80, 80, 141, 141, 141, 141, 176, 176, 195, 195, 195, 195, 237, 237, 237, 237, 267, 267, 267, 267, 285, 285, 324, 324, 324, 324, 361, 361, 361, 361, 379, 379, 379, 379, 384, 384, 390, 390, 390, 390, 398, 398, 398, 398, 402, 402, 402, 402, 468, 468, 534, 534, 604, 604, 642, 642, 672, 672, 694, 694, 709, 709, 719, 719]}}, "density_of_states": {"bin_width_cm-1": 40, "percent_of_modes": [0, 0, 1, 1, 2, 4, 8, 12, 10, 13, 19, 9, 5, 6, 5, 3, 2, 1]}, "mean_frequency_cm-1": 398, "mean_frequency_by_element_cm-1": {"Mg": 349, "O": 446}, "debye_temperature_of_the_mean_frequency_K": 763, "widest_gap_cm-1": 0, "zero_point_energy_meV_per_atom": 74.0, "vibrational_free_energy_meV_per_atom": {"50 K": 74, "100 K": 74, "200 K": 69, "298 K": 59, "600 K": -9, "1000 K": -154}, "vibrational_entropy_J_per_K_mol_atoms": {"50 K": 0.1, "100 K": 1.4, "200 K": 7.3, "298 K": 13.7, "600 K": 28.4, "1000 K": 40.5}, "isochoric_heat_capacity_J_per_K_mol_atoms": {"50 K": 0.5, "100 K": 4.1, "200 K": 13.4, "298 K": 18.4, "600 K": 23.0, "1000 K": 24.2}, "isochoric_specific_heat_at_298_K_J_per_g_K": 0.912, "mean_on_site_force_constant_N_per_m": {"Mg": 191, "O": 199}, "rms_displacement_along_one_axis_at_298_K_Å": {"Mg": 0.064, "O": 0.064}, "rms_displacement_along_one_axis_at_0_K_Å": {"Mg": 0.047, "O": 0.051}, "rms_displacement_by_axis_at_298_K_Å": {"Mg": {"c": 0.064, "perpendicular to c": 0.064}, "O": {"c": 0.063, "perpendicular to c": 0.064}}}, "measured": ["Measured on MgO (Fm-3m): Debye temperature 945 K (300 K, from elastic constants).", "Measured on MgO (periclase, Fm-3m): Debye temperature 946 K (single crystal).", "Measured on MgO (Fm-3m): Debye temperature 946 K (calorimetric, low-temperature limit).", "Measured on MgO (Fm-3m): heat capacity 37.38 J/(mol K) (300 K).", "Measured on MgO (phase not stated): heat capacity 37.2 J/(mol K) (298 K, fused, 99.9% MgO).", "Measured on MgO (phase not stated): heat capacity 37.4 J/(mol K) (273 to 373 K, mean over 32-212 F).", "Measured on MgO (rocksalt, Fm-3m): highest zone-centre phonon 396 cm⁻¹ (single crystal, 300 K, infrared spectroscopic ellipsometry).", "Measured on MgO (rocksalt, Fm-3m): highest zone-centre phonon 401 cm⁻¹ (powder, IR absorption).", "Measured on MgO (cubic, Fm-3m): standard entropy 27 J/(mol K).", "Measured on MgO (Fm-3m): standard entropy 6.4 cal/(mol K) (298 K, low-temperature heat capacity).", "Measured on MgO (periclase): standard entropy 6.44 cal/(mol K) (298 K, macrocrystalline)."], "structure": {"cell": {"a": 2.965, "c": 29.46}, "sites": [["Mg", "2a", 0, 0, 0], ["Mg", "2b", 0, 0, 0.25], ["Mg", "4f", "1/3", "2/3", 0.0825], ["Mg", "4f", "1/3", "2/3", 0.6649], ["O", "4e", 0, 0, 0.1237], ["O", "4f", "1/3", "2/3", 0.2061], ["O", "4f", "1/3", "2/3", 0.5412]], "relaxed_in": "r²SCAN", "starting_structure": "a calculated one from the Alexandria database"}, "ground_state": {"method": "r²SCAN", "program": "dft", "energy_above_hull_meV_per_atom": 44, "magnetic_order": "none"}, "notes_on_the_results": {"notes": ["The optical frequencies at Γ are without the shift of the longitudinal modes, which takes none above the highest.", "The zone's boundary is listed only where a wave doubles the cell. The softest mode there has 60% of its kinetic energy on Mg and 40% on O, and moves the atoms mostly perpendicular to c.", "The spectrum has no gap wider than 6 cm⁻¹.", "The remaining notes are on the crystal's structure and ground state.", "The crystal lies 44 meV per atom above another structure of this formula, a measured one (COD 9006768) in space group Fm-3m."]}, "run_times": {"this_property": ["r²SCAN single point (24 atoms, 128 k-points): 15 s on 4 vCPUs (AMD EPYC).", "r²SCAN single point, 90 runs: from 12 s (24 atoms, 128 k-points) to 78 s (96 atoms, 32 k-points) on 16 vCPUs (AMD EPYC), summing to 61 min.", "r²SCAN DFPT permittivity and Born charges with their ground state (24 atoms, 64 k-points, further k-points of its own for the field's response): 15 s on 16 vCPUs (AMD EPYC).", "phonopy, phonon spectrum and thermal properties from given force constants (24 atoms): 7 s on 4 vCPUs (AMD EPYC).", "phonopy, phonon density of states from given force constants (24 atoms): 5 s on 4 vCPUs (AMD EPYC).", "phonopy, phonon dispersion from given force constants (24 atoms): 3 s on 4 vCPUs (AMD EPYC).", "Together these used 16 vCPU-hours."]}}